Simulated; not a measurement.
{"formula": "BaSrTi2O6", "space_group": "Fm-3m", "property": "the gap in a hybrid that is tuned to an exact condition in this crystal", "method": {"name": "an optimally tuned hybrid, starting from the crystal as relaxed in r²SCAN", "program": "Our DFT code; Quantum ESPRESSO 7.5 and the patched development version 8.0dev_s227 for the tuning; Wannier90 4.0.3", "run_in": "an optimally tuned hybrid with spin–orbit coupling", "in_general": "It is a PBE-based variant of Wing et al.'s hybrid (arXiv:2012.03278). Exact exchange has a share 1/ε∞ at long range. At short range it is tuned until removing an electron from a valence Wannier function costs its level's depth. Elements beyond Ni bring spin–orbit coupling. On 16 simple solids' measured cells, ours missed measured gaps by 0.13 eV on average, 0.4 at worst, allowing for omitted zero-point motion. Quantum ESPRESSO gives the energies, Wannier90 the function, pydefect the images' term and our DFT code the bands. Our own scripts find the share and the function's level and spread, and take spin–orbit coupling and off-mesh edges from a simpler hybrid.", "caveats": ["With r²SCAN's permittivity in place of a hybrid's, this version's gaps lay 0.1 eV under the published method's on average in 16 solids, and 0.3 eV under at most.", "The real crystal has Ba and Sr at random. This is an ordered cubic model of it, in which they alternate."]}, "notes": ["The crystal as relaxed in r²SCAN was calculated, with no atom moved, in a hybrid based on PBE whose share of exact exchange changes smoothly with the distance between electrons, from one value to another, and is half-way at 1.3 Å. That distance, set by a range parameter of 0.2 per bohr, is held fixed. Quantum ESPRESSO and Wannier90 tuned the share, and our DFT code gave the bands.", "The share at short range was tuned on a Wannier function of the topmost isolated valence bands (18 per formula unit), the one whose mean level was highest in a first trial. Its centre is at O, and its spread is 1.68 Å²."], "structure": {"cell": {"a": 7.905}, "sites": [["Ba", "4a", 0, 0, 0], ["Sr", "4b", 0.5, 0.5, 0.5], ["Ti", "8c", 0.25, 0.25, 0.25], ["O", "24d", 0, 0.25, 0.25]], "relaxed_in": "r²SCAN", "starting_structure": "a guess, made by putting Sr on some of the Ba sites of a supercell of BaTiO3"}, "values": {"band_gap_by_the_optimally_tuned_hybrid_in_eV": 3.45, "excess_of_the_least_direct_gap_over_the_band_gap_by_the_optimally_tuned_hybrid_in_eV": 0, "tuned_share_of_exact_exchange_at_short_range_in_%": 21, "spread_of_the_Wannier_function_that_it's_tuned_on_in_Å²": 1.68}, "notes_on_the_results": {"notes": ["At long range the share is 17.1%, the inverse of the electronic permittivity, which by perturbation theory in r²SCAN is 5.84.", "In exact theory, taking an electron out of the highest filled level costs just that level's depth. A solid's bands are too spread out to show whether a hybrid obeys this, so it is asked of the function. In a cell of 60 atoms, with 0.39 eV added for the hole's periodic images, taking the electron out cost 0.08 eV more than the depth at a share of 19%, and 0.23 eV less than the depth at a share of 27%. A straight line through those gives the tuned share, 21.0%. An error of a tenth in the images' term would move that by 1.0 points.", "Band gap in the tuned hybrid, with spin–orbit coupling: 3.45 eV, direct, at Γ. Without the coupling the band gap is 3.47 eV."]}, "run_times": {"this_calculation": ["Our DFT code, r²SCAN DFPT permittivity and Born charges with their ground state (10 atoms, 5×5×5 k-mesh, 5×5×5 k-mesh for the density and further k-points of its own for the field's response): 27 s on 4 vCPUs (Intel Xeon).", "pydefect, image-charge correction: 3 s on 4 vCPUs (AMD EPYC).", "Our DFT code, PBE-based global hybrid single point (10 atoms, 4×4×4 k-mesh): 6 s on 16 vCPUs (AMD EPYC).", "Our DFT code, range-separated hybrid single point (10 atoms, 4×4×4 k-mesh): 9 s on 16 vCPUs (AMD EPYC).", "Our DFT code, r²SCAN+SOC single point with band energies (10 atoms, 4×4×4 k-mesh, with a search for the band edges over many further k-points): 6 s on 16 vCPUs (AMD EPYC).", "Our DFT code, PBE-based global hybrid+SOC single point (10 atoms, 4×4×4 k-mesh): 47 s on 16 vCPUs (AMD EPYC)."]}}